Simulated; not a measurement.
{"material": "YZn₃ on Ge(110)", "family": "metallic compounds on silicon and germanium", "design": {"semiconductor": "Ge", "face": "(110)", "contact": "YZn3"}, "name": "YZn₃ on Ge(110)", "semiconductor": "Ge", "semiconductor_face": "(110)", "contact": "YZn3", "contact_structure": "relaxed from COD 2106397", "contact_space_group": "Pnma", "spin": "none, so any magnetic order is left out", "terminating_element": null, "segregated_element": null, "method": "Periodic cells of alternating semiconductor and contact, each with two interfaces and its own orientation of the contact, which takes the strain. The learned potential PET-MAD chose each cell's endings and arrangement. Our DFT code then relaxed all but the semiconductor's middle in r²SCAN (PAW, 480 eV). A barrier joins r²SCAN's Fermi level to the bulk's HSE06 band edges through the electrostatic potential in that middle, with spin–orbit coupling in the valence edge. It and the interface energy are means of the cell's two interfaces. The interface energy is against the bulk semiconductor and the strained contact, whose strain energy is the learned potential's, at the chemical potentials given, which are in the middle of any range that is left free, and against the pure element for any added atoms. That with no reservoir has each cell at the potentials that favour it least, of those that the two crystals allow. A relaxation has settled once its forces are under 0.12 eV/Å and the next step promises under 0.03 eV, or once they are under 0.35 eV/Å and two steps have gained under 0.03 eV.", "check_against_measurements": {"summary": "This method failed its comparison with measurements on such contacts. Against published barriers of 12 compound contacts on Si and Ge, half of them sputtered nitrides and most with one reading, it was 0.30 eV off (root mean square). The difference between two contacts was 0.36 eV off, which is worse than the 0.26 eV of predicting none, and had the right sign in only 7 of 18 pairs that differ by 0.2 eV or more. Three of the nitrides, including the worst miss, had an amorphous layer at the interface, which the calculation lacks, but it fails without them too. SiGe and interface energies are unchecked. So these values are this method's, and aren't known to be a real contact's.", "properties": {}}, "known_limit": "In the comparison with measurements, six of the seven contacts on Ge whose electron barriers were calculated under 0.35 eV measure 0.49 to 0.60 eV. So a low calculated electron barrier on Ge, or a high one for holes, is probably not a real contact's.", "notes": ["with one cell, the barrier is that of the arrangement found, and another search could give a different one", "every interface is clean and at 0 K; the search lets the outer 3 to 4 Å of each crystal mix, which for a reactive metal can take up most or all of the contact, as that may be only 11 Å thick", "the search is short and can miss the lowest arrangement, and the barriers have no image lowering or band bending", "the k-mesh is shifted to leave out the zone's centre, so states at a band's very edge aren't sampled; a negative barrier means that the Fermi level lies in the band, and its size is rough", "VASP supplied the band edges' small steps from the k-mesh to the true extrema, and the spin–orbit shift"], "electron_barrier_eV": 0.38, "hole_barrier_eV": 0.27, "hse06_band_gap_eV": 0.65, "interface_energy_J_per_m2": 0.24, "interface_energy_with_no_reservoir_J_per_m2": 0.54, "values_are": "means over the cells", "cells_without_a_result": 0, "barrier_standard_error_eV": 0.14, "barrier_standard_error_is": "from the 0.14 eV by which such a contact's cells usually scatter", "chemical_potentials_against_the_elements_eV": {"Ge": 0.0, "Y": -0.83, "Zn": -0.28}, "cells": [{"contact_face": "(001)", "contact_strains_percent": [6.6, -1.2], "area_angstrom2": 91.1, "formula": "Ge104Y22Zn54", "electron_barrier_eV": 0.38, "hole_barrier_eV": 0.27, "interface_energy_J_per_m2": 0.24, "k_mesh": [4, 2, 1], "largest_force_eV_per_angstrom": 0.05, "relaxation_settled": true, "thickest_mixed_layer_angstrom": 0.2, "contact_atoms": 76, "contact_atoms_over_3.6_angstrom_from_the_semiconductors": 54, "structure_from_the_learned_potential": {"lattice_angstrom": [[8.027, 0.0, 0.0], [0.0, 11.351, 0.0], [-2.702, 3.772, 42.011]], "species": ["Y", "Y", "Y", "Zn", "Zn", "Zn", "Zn", "Zn", "Zn", "Zn", "Zn", "Zn", "Zn", "Zn", "Zn", "Zn", "Zn", "Zn", "Zn", "Zn", "Zn", "Y", "Y", "Y", "Ge", "Ge", "Y", "Y", "Ge", "Ge", "Ge", "Ge", "Ge", "Ge", "Ge", "Ge", "Ge", "Ge", "Ge", "Ge", "Ge", "Ge", "Ge", "Ge", "Ge", "Ge", "Ge", "Ge", "Ge", "Ge", "Ge", "Ge", "Ge", "Ge", "Ge", "Ge", "Ge", "Ge", "Ge", "Ge", "Ge", "Ge", "Ge", "Ge", "Ge", "Ge", "Ge", "Ge", "Ge", "Ge", "Ge", "Ge", "Ge", "Ge", "Ge", "Ge", "Ge", "Ge", "Ge", "Ge", "Ge", "Ge", "Ge", "Ge", "Ge", "Ge", "Ge", "Ge", "Ge", "Ge", "Ge", "Ge", "Ge", "Ge", "Ge", "Ge", "Ge", "Ge", "Ge", "Ge", "Ge", "Ge", "Ge", "Ge", "Ge", "Ge", "Ge", "Ge", "Ge", "Ge", "Ge", "Ge", "Ge", "Ge", "Ge", "Ge", "Ge", "Ge", "Ge", "Ge", "Ge", "Ge", "Ge", "Ge", "Ge", "Ge", "Ge", "Ge", "Y", "Y", "Ge", "Ge", "Y", "Y", "Y", "Zn", "Zn", "Zn", "Zn", "Zn", "Zn", "Zn", "Zn", "Zn", "Zn", "Zn", "Zn", "Zn", "Zn", "Zn", "Zn", "Zn", "Zn", "Y", "Y", "Y", "Y", "Y", "Y", "Zn", "Zn", "Zn", "Zn", "Zn", "Zn", "Zn", "Zn", "Zn", "Zn", "Zn", "Zn", "Zn", "Zn", "Zn", "Zn", "Zn", "Zn", "Y", "Y", "Y"], "cartesian_positions_angstrom": [[3.008, 3.522, -17.598], [0.359, 7.371, -17.586], [5.63, 11.027, -17.589], [8.019, 4.298, -17.337], [5.371, 7.992, -17.32], [2.684, 0.46, -17.295], [6.024, 2.753, -17.292], [0.615, 10.416, -17.257], [3.315, 6.588, -17.249], [0.414, 1.714, -16.538], [5.666, 5.398, -16.54], [3.029, 9.225, -16.467], [4.316, 1.669, -15.585], [1.691, 5.379, -15.583], [7.008, 9.203, -15.524], [6.66, 0.575, -15.07], [7.428, 6.532, -15.021], [4.006, 4.311, -14.873], [1.463, 7.931, -14.829], [2.056, 2.789, -14.834], [4.608, 10.51, -14.802], [7.046, 3.552, -14.444], [1.607, 11.124, -14.382], [4.465, 7.33, -14.386], [7.212, 1.092, -12.712], [6.855, 5.984, -12.675], [4.298, 1.736, -12.534], [1.748, 5.364, -12.531], [4.714, 4.707, -12.453], [1.316, 2.389, -12.436], [2.03, 8.472, -12.368], [4.012, 9.974, -12.354], [7.982, 10.019, -12.053], [6.088, 8.428, -12.055], [1.973, 7.19, -10.126], [4.066, 11.264, -10.122], [6.13, 1.382, -10.158], [7.932, 5.726, -10.146], [1.996, 1.4, -10.138], [4.038, 5.695, -10.139], [0.053, 11.234, -9.906], [5.978, 7.222, -9.904], [6.023, 2.818, -8.092], [8.023, 4.274, -8.091], [2.01, 2.831, -8.087], [4.012, 4.265, -8.087], [2.026, 8.492, -8.037], [4.0, 9.957, -8.036], [6.0, 8.574, -7.927], [0.025, 9.876, -7.931], [6.02, 7.095, -6.02], [6.02, 1.419, -6.02], [2.007, 7.095, -6.02], [2.007, 1.419, -6.02], [0.0, 0.0, -6.02], [0.0, 5.676, -6.02], [4.013, 0.0, -6.02], [4.013, 5.676, -6.02], [0.0, 9.932, -4.013], [0.0, 4.257, -4.013], [4.013, 9.932, -4.013], [4.013, 4.257, -4.013], [2.007, 2.838, -4.013], [2.007, 8.514, -4.013], [6.02, 2.838, -4.013], [6.02, 8.514, -4.013], [2.007, 1.419, -2.007], [2.007, 7.095, -2.007], [6.02, 1.419, -2.007], [6.02, 7.095, -2.007], [4.013, 5.676, -2.007], [4.013, 0.0, -2.007], [0.0, 5.676, -2.007], [0.0, 0.0, -2.007], [4.013, 4.257, 0.0], [4.013, 9.932, 0.0], [0.0, 4.257, 0.0], [0.0, 9.932, 0.0], [6.02, 8.514, 0.0], [6.02, 2.838, 0.0], [2.007, 8.514, 0.0], [2.007, 2.838, 0.0], [6.02, 7.095, 2.007], [6.02, 1.419, 2.007], [2.007, 7.095, 2.007], [2.007, 1.419, 2.007], [0.0, 0.0, 2.007], [0.0, 5.676, 2.007], [4.013, 0.0, 2.007], [4.013, 5.676, 2.007], [0.0, 9.932, 4.013], [0.0, 4.257, 4.013], [4.013, 9.932, 4.013], [4.013, 4.257, 4.013], [2.007, 2.838, 4.013], [2.007, 8.514, 4.013], [6.02, 2.838, 4.013], [6.02, 8.514, 4.013], [2.007, 1.419, 6.02], [2.007, 7.095, 6.02], [6.02, 1.419, 6.02], [6.02, 7.095, 6.02], [4.013, 5.676, 6.02], [4.013, 0.0, 6.02], [0.0, 5.676, 6.02], [0.0, 0.0, 6.02], [4.038, 9.867, 7.923], [1.983, 8.573, 7.926], [8.01, 9.955, 8.035], [6.039, 8.49, 8.034], [8.02, 4.265, 8.087], [6.02, 2.828, 8.086], [4.009, 4.274, 8.093], [2.008, 2.822, 8.092], [1.954, 7.217, 9.898], [4.067, 11.218, 9.898], [8.04, 5.695, 10.136], [6.0, 1.398, 10.135], [2.111, 1.358, 10.137], [3.908, 5.724, 10.148], [0.04, 11.261, 10.122], [5.974, 7.183, 10.117], [3.951, 10.014, 12.048], [2.058, 8.424, 12.045], [8.012, 9.972, 12.353], [6.028, 8.477, 12.345], [5.317, 2.394, 12.434], [0.697, 4.701, 12.431], [5.746, 5.365, 12.53], [0.262, 1.732, 12.531], [2.831, 5.986, 12.688], [3.182, 1.118, 12.666], [0.426, 7.323, 14.37], [5.585, 11.113, 14.37], [3.004, 3.547, 14.438], [0.56, 10.511, 14.81], [5.454, 7.924, 14.798], [6.043, 2.778, 14.847], [7.99, 4.307, 14.84], [3.391, 6.521, 15.041], [2.614, 0.574, 15.022], [3.014, 9.225, 15.509], [5.714, 5.402, 15.578], [0.308, 1.695, 15.578], [7.018, 9.218, 16.456], [1.616, 5.386, 16.529], [4.388, 1.7, 16.529], [6.708, 0.484, 17.254], [7.342, 6.609, 17.267], [1.377, 8.016, 17.261], [4.648, 10.432, 17.282], [4.006, 4.322, 17.297], [2.009, 2.778, 17.312], [4.395, 7.399, 17.576], [1.64, 11.055, 17.574], [7.024, 3.548, 17.589], [4.356, 1.669, 19.517], [7.043, 9.228, 19.494], [1.687, 5.434, 19.513], [7.33, 0.925, 19.668], [1.994, 8.486, 19.658], [4.658, 4.726, 19.683], [1.36, 2.365, 19.708], [4.037, 9.959, 19.692], [6.72, 6.168, 19.688], [6.993, 3.524, 20.542], [1.642, 11.091, 20.538], [4.33, 7.313, 20.531], [5.687, 11.111, 21.463], [0.336, 7.327, 21.46], [3.0, 3.537, 21.468], [3.292, 0.891, 22.295], [5.97, 8.482, 22.282], [0.61, 4.68, 22.303], [5.332, 2.365, 22.35], [8.024, 9.925, 22.342], [2.67, 6.124, 22.326], [0.29, 1.622, 22.504], [2.98, 9.18, 22.48], [5.649, 5.416, 22.486]]}, "structure_relaxed_in_r2scan": {"lattice_angstrom": [[8.027, 0.0, 0.0], [0.0, 11.351, 0.0], [-2.699, 3.777, 42.022]], "species": ["Y", "Y", "Y", "Zn", "Zn", "Zn", "Zn", "Zn", "Zn", "Zn", "Zn", "Zn", "Zn", "Zn", "Zn", "Zn", "Zn", "Zn", "Zn", "Zn", "Zn", "Y", "Y", "Y", "Ge", "Ge", "Y", "Y", "Ge", "Ge", "Ge", "Ge", "Ge", "Ge", "Ge", "Ge", "Ge", "Ge", "Ge", "Ge", "Ge", "Ge", "Ge", "Ge", "Ge", "Ge", "Ge", "Ge", "Ge", "Ge", "Ge", "Ge", "Ge", "Ge", "Ge", "Ge", "Ge", "Ge", "Ge", "Ge", "Ge", "Ge", "Ge", "Ge", "Ge", "Ge", "Ge", "Ge", "Ge", "Ge", "Ge", "Ge", "Ge", "Ge", "Ge", "Ge", "Ge", "Ge", "Ge", "Ge", "Ge", "Ge", "Ge", "Ge", "Ge", "Ge", "Ge", "Ge", "Ge", "Ge", "Ge", "Ge", "Ge", "Ge", "Ge", "Ge", "Ge", "Ge", "Ge", "Ge", "Ge", "Ge", "Ge", "Ge", "Ge", "Ge", "Ge", "Ge", "Ge", "Ge", "Ge", "Ge", "Ge", "Ge", "Ge", "Ge", "Ge", "Ge", "Ge", "Ge", "Ge", "Ge", "Ge", "Ge", "Ge", "Ge", "Ge", "Ge", "Y", "Y", "Ge", "Ge", "Y", "Y", "Y", "Zn", "Zn", "Zn", "Zn", "Zn", "Zn", "Zn", "Zn", "Zn", "Zn", "Zn", "Zn", "Zn", "Zn", "Zn", "Zn", "Zn", "Zn", "Y", "Y", "Y", "Y", "Y", "Y", "Zn", "Zn", "Zn", "Zn", "Zn", "Zn", "Zn", "Zn", "Zn", "Zn", "Zn", "Zn", "Zn", "Zn", "Zn", "Zn", "Zn", "Zn", "Y", "Y", "Y"], "cartesian_positions_angstrom": [[3.007, 3.516, -17.599], [0.348, 7.365, -17.577], [5.622, 11.024, -17.594], [8.013, 4.298, -17.324], [5.341, 7.964, -17.339], [2.69, 0.458, -17.275], [6.028, 2.742, -17.277], [0.625, 10.432, -17.246], [3.296, 6.579, -17.226], [0.426, 1.712, -16.53], [5.666, 5.397, -16.528], [3.033, 9.223, -16.457], [4.325, 1.671, -15.561], [1.683, 5.371, -15.566], [7.0, 9.202, -15.514], [6.686, 0.581, -15.091], [7.414, 6.517, -15.014], [4.012, 4.323, -14.853], [1.476, 7.912, -14.821], [2.061, 2.78, -14.816], [4.606, 10.524, -14.789], [7.049, 3.547, -14.444], [1.655, 11.114, -14.388], [4.439, 7.341, -14.396], [7.244, 1.082, -12.723], [6.837, 5.955, -12.662], [4.299, 1.742, -12.543], [1.757, 5.342, -12.548], [4.699, 4.733, -12.434], [1.334, 2.354, -12.425], [2.012, 8.478, -12.34], [4.02, 9.976, -12.319], [7.979, 10.007, -12.016], [6.08, 8.438, -12.033], [1.959, 7.19, -10.111], [4.074, 11.264, -10.096], [6.108, 1.399, -10.154], [7.937, 5.723, -10.142], [2.0, 1.373, -10.121], [4.031, 5.72, -10.123], [0.029, 11.249, -9.899], [5.987, 7.218, -9.901], [6.017, 2.819, -8.089], [8.023, 4.269, -8.091], [2.011, 2.828, -8.093], [4.011, 4.268, -8.091], [2.025, 8.493, -8.024], [3.993, 9.953, -8.02], [5.996, 8.574, -7.928], [0.024, 9.879, -7.934], [6.02, 7.095, -6.02], [6.02, 1.419, -6.02], [2.007, 7.095, -6.02], [2.007, 1.419, -6.02], [0.0, 0.0, -6.02], [0.0, 5.676, -6.02], [4.013, 0.0, -6.02], [4.013, 5.676, -6.02], [0.0, 9.932, -4.013], [0.0, 4.257, -4.013], [4.013, 9.932, -4.013], [4.013, 4.257, -4.013], [2.007, 2.838, -4.013], [2.007, 8.514, -4.013], [6.02, 2.838, -4.013], [6.02, 8.514, -4.013], [2.007, 1.419, -2.007], [2.007, 7.095, -2.007], [6.02, 1.419, -2.007], [6.02, 7.095, -2.007], [4.013, 5.676, -2.007], [4.013, 0.0, -2.007], [0.0, 5.676, -2.007], [0.0, 0.0, -2.007], [4.013, 4.257, 0.0], [4.013, 9.932, 0.0], [0.0, 4.257, 0.0], [0.0, 9.932, 0.0], [6.02, 8.514, 0.0], [6.02, 2.838, 0.0], [2.007, 8.514, 0.0], [2.007, 2.838, 0.0], [6.02, 7.095, 2.007], [6.02, 1.419, 2.007], [2.007, 7.095, 2.007], [2.007, 1.419, 2.007], [0.0, 0.0, 2.007], [0.0, 5.676, 2.007], [4.013, 0.0, 2.007], [4.013, 5.676, 2.007], [0.0, 9.932, 4.013], [0.0, 4.257, 4.013], [4.013, 9.932, 4.013], [4.013, 4.257, 4.013], [2.007, 2.838, 4.013], [2.007, 8.514, 4.013], [6.02, 2.838, 4.013], [6.02, 8.514, 4.013], [2.007, 1.419, 6.02], [2.007, 7.095, 6.02], [6.02, 1.419, 6.02], [6.02, 7.095, 6.02], [4.013, 5.676, 6.02], [4.013, 0.0, 6.02], [0.0, 5.676, 6.02], [0.0, 0.0, 6.02], [4.037, 9.87, 7.926], [1.981, 8.569, 7.931], [8.007, 9.952, 8.02], [6.04, 8.492, 8.019], [8.023, 4.266, 8.091], [6.023, 2.827, 8.09], [4.014, 4.272, 8.089], [2.008, 2.823, 8.091], [1.973, 7.204, 9.898], [4.047, 11.226, 9.897], [8.035, 5.719, 10.117], [6.004, 1.371, 10.118], [2.098, 1.37, 10.14], [3.923, 5.708, 10.145], [0.05, 11.254, 10.105], [5.963, 7.182, 10.095], [3.955, 10.003, 12.026], [2.056, 8.434, 12.022], [8.02, 9.966, 12.329], [6.016, 8.466, 12.317], [5.335, 2.356, 12.424], [0.677, 4.729, 12.417], [5.747, 5.343, 12.538], [0.255, 1.742, 12.542], [2.804, 5.976, 12.69], [3.201, 1.127, 12.666], [0.375, 7.326, 14.377], [5.61, 11.099, 14.387], [3.004, 3.539, 14.438], [0.545, 10.524, 14.806], [5.448, 7.908, 14.787], [6.036, 2.765, 14.834], [7.989, 4.31, 14.817], [3.366, 6.505, 15.055], [2.631, 0.572, 15.02], [3.026, 9.225, 15.501], [5.706, 5.399, 15.55], [0.319, 1.702, 15.559], [7.011, 9.213, 16.445], [1.603, 5.38, 16.516], [4.386, 1.692, 16.519], [6.729, 0.49, 17.229], [7.335, 6.611, 17.248], [1.368, 7.995, 17.251], [4.68, 10.459, 17.312], [4.004, 4.328, 17.278], [2.018, 2.774, 17.304], [4.4, 7.398, 17.578], [1.651, 11.059, 17.569], [7.023, 3.554, 17.59], [4.346, 1.682, 19.516], [7.048, 9.224, 19.48], [1.684, 5.424, 19.512], [7.318, 0.933, 19.657], [1.991, 8.496, 19.648], [4.646, 4.742, 19.676], [1.376, 2.351, 19.71], [4.057, 9.952, 19.708], [6.736, 6.161, 19.679], [6.994, 3.519, 20.545], [1.625, 11.082, 20.527], [4.331, 7.314, 20.528], [5.709, 11.122, 21.484], [0.341, 7.335, 21.465], [3.006, 3.54, 21.48], [3.275, 0.902, 22.294], [5.957, 8.502, 22.296], [0.598, 4.692, 22.323], [5.34, 2.358, 22.369], [8.043, 9.918, 22.36], [2.689, 6.11, 22.339], [0.284, 1.631, 22.53], [2.99, 9.172, 22.494], [5.652, 5.43, 22.496]]}}], "notes_on_the_results": {"notes": ["the search could add or remove atoms at the chemical potentials given, as if from a reservoir, and the interface energy includes what that gained; had the two crystals been their only source, with pure elements left over, the same cells would give 0.54 J/m², or less if those elements reacted in turn"]}, "run_times": ["structure search with the learned potential PET-MAD (180 atoms): 832 s on 16 vCPUs (AMD EPYC).", "r²SCAN relaxation in our DFT code (180 atoms): 304 s on 60 vCPUs (Intel Xeon).", "r²SCAN single point in our DFT code (180 atoms): 741 s on 60 vCPUs (Intel Xeon)."]}